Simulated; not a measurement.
{"formula": "Cs5AsP4Se12", "space_group": "P4_2/m", "property": "band gap", "method": {"name": "HSE06, without phonons or spin–orbit coupling, but for the values that name the coupling", "program": "dft", "known_error": "In our tests on 150 semiconductors to which it gave 1 to 4 eV, HSE06 missed the measured gap by 0.3 eV on average, and was up to about 1 eV too narrow in ionic ones."}, "notes": ["HSE06's band edges were sought on its k-mesh, at points where the ground state's bands lie at or near their edges, and where its own levels pointed to a narrower gap. So a place that symmetry doesn't fix is usually taken from those bands, and is only rough.", "Coordinates of k are in the reciprocal axes of the conventional cell."], "values": {"band_gap_eV": 2.39, "gap_type": "indirect", "valence_top_at": "Γ", "conduction_bottom_at": "M", "least_direct_gap_eV": 2.42, "least_direct_gap_at": "near k = (0.22, 0.11, 0)", "band_gap_with_spin_orbit_eV": 2.37}, "structure": {"cell": {"a": 13.827, "c": 7.556}, "sites": [["Cs", "2a", 0, 0, 0], ["Cs", "4j", 0.3222, 0.341, 0], ["Cs", "4j", 0.3236, 0.9689, 0], ["As", "2c", 0, 0.5, 0], ["P", "4j", 0.1155, 0.7452, 0], ["P", "4j", 0.2039, 0.6066, 0], ["Se", "4j", 0.0349, 0.3091, 0], ["Se", "4j", 0.3555, 0.6331, 0], ["Se", "8k", 0.1485, 0.5263, 0.2332], ["Se", "8k", 0.1526, 0.8206, 0.2418]], "relaxed_in": "r²SCAN+rVV10", "starting_structure": "a measured one from the Crystallography Open Database"}, "ground_state": {"method": "r²SCAN+rVV10", "program": "dft", "energy_above_hull_meV_per_atom": 0, "band_gap_eV": 1.79, "magnetic_order": "none"}, "notes_on_the_results": {"notes": ["The gap with spin–orbit coupling is HSE06's, less the 0.02 eV that the coupling takes from the gap in r²SCAN on this structure."]}, "run_times": {"this_property": ["HSE06 single point with band energies (44 atoms, 4 k-points, bands at 5 k-points): 41 s on 32 vCPUs (AMD EPYC).", "r²SCAN single point (44 atoms, 8 k-points): 43 s on 4 vCPUs (Intel Xeon).", "r²SCAN single point (44 atoms, 45 k-points): 24 s on 16 vCPUs (Intel Xeon).", "r²SCAN single point with band energies, 4 runs (44 atoms, 8 k-points): from 41 s (bands at 45 k-points) to 86 s (bands at 18 k-points) on 16 vCPUs, summing to 3.9 min.", "r²SCAN+SOC single point with band energies (44 atoms, 8 k-points, with a search for the band edges over many further k-points): 1.9 min on 16 vCPUs (Intel Xeon).", "Together these used 2.1 vCPU-hours.", "Of these, the runs added for a study of the band edges with spin–orbit coupling (methods run: r²SCAN, r²SCAN+SOC) used 1.7 vCPU-hours.", "A calculation may also rest on runs that weren't added for it."]}}